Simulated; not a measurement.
{"material": "amorphous SiO₂/largely crystalline HfO₂ with an oxide layer of 75% Sn and 25% Tc", "family": "dipole layers between amorphous silica and largely crystalline hafnia", "design": {"dopant": "Tc", "codopant": "Sn", "share": 75}, "added_cations_1e14_per_cm2": {"Sn": 5.44, "Tc": 1.81}, "method": "Learned potentials made this structure. NEP89 quenched the two films, and PET-MAD relaxed them, and then, with every mass set to 25 u, melted the middle of the stack at 5000 K, held it at 3200 K for 4.5 ps, cooled it to 1400 K in 9 ps and then to 100 K, and relaxed it. r²SCAN at 500 eV (PAW, Γ point, dipole correction) then relaxed it for up to 12 steps, towards 0.12 eV/Å. Atoms tagged 0 stayed where the potentials put them, and those tagged 2 moved as one body. The undoped stacks' and crystalline oxides' values were calculated beforehand in the DFT code, with the same PAW files. A threshold shift is the vacuum step of a blank, which is the same stack with a layer of HfO₂, less this stack's. In trials with Tc alone, no chain of bonds joined the silica to the hafnia in 8 of 11 cells. The shift of such a cell is that of two separate faces with the oxide between them, and not of a bonded gate stack.", "check_against_measurements": "This method missed its check: for six elements, differences between mean shifts were 0.32 V off, where 0.25 was allowed and predicting no change gives 0.44. That supports a large change's direction, and not its size. The other quantities are unchecked. No measured shift was compared for Sn. No measured shift was compared for Tc.", "limits": "There is no silicon channel, gate metal or fixed charge, and the layer was put at the interface by hand. The potentials have no explicit long-range electrostatics. PET-MAD's energies favour large dipoles more than r²SCAN's do, so it probably exaggerates differences between layers. The slab's free faces can set its gap. The melt's height is fixed by an assumed volume for each oxide, which the added thickness mostly repeats.", "note": "This is one small glass. Its step scatters from glass to glass by 0.6 to 1.2 V, depending on the layer, so only the mean of many is a prediction. A state's shares are as the DFT code divides it among the atoms, and another division would give other shares.", "zero_of_the_shifts": "The blank only adds HfO₂ to HfO₂, which should shift nothing, yet its vacuum step lies 0.26 ± 0.05 V from that of the stack with no layer, for an unknown cause. So the zero of these shifts is unsure by about that much, and those from the blank were mostly more negative than the measured ones.", "threshold_shift_of_all_cells_V": {"mean": 0.016, "standard_error": 0.079, "cells": 110, "mean_from_the_stack_with_no_layer": 0.303}, "r2SCAN": {"vacuum_step_hafnia_less_silica_eV": -3.112, "slab_gap_eV": 0.29, "highest_filled_state_shares": {"O": 0.95, "Si": 0.05, "Hf": 0.0, "Sn": 0.0, "Tc": 0.0}, "lowest_empty_state_shares": {"O": 0.49, "Si": 0.0, "Hf": 0.02, "Sn": 0.03, "Tc": 0.46}, "threshold_shift_V": 2.105, "largest_force_left_eV_per_angstrom": 1.194, "dopants": {"Sn": {"effective_coordination_number": 4.55, "oxygen_bond_angstrom": 2.009, "share_of_its_oxygens_on_Si": 0.14, "share_of_its_oxygens_on_Hf": 0.57}, "Tc": {"effective_coordination_number": 3.92, "oxygen_bond_angstrom": 1.718, "share_of_its_oxygens_on_Si": 0.0, "share_of_its_oxygens_on_Hf": 0.5}}, "Si_O_Si_bridges": 47, "oxygens_on_one_Si": 3, "O_O_bonds": 0}, "structure_from_the_learned_potentials": {"cell_angstrom": [10.5, 10.5, 30.0], "elements": "O Si O Si O O O O O O Si O Si O O O O Si O Si O O O Si O O Si O O O O Si Si Si O O Si O Si O O O O O O O Si Si Si O Si O Si Si O Si O O O O Si O Si Si O O O O O O Si O O Hf O O Hf Hf Hf Hf O Hf O O Hf O Hf Hf Hf Hf O Hf O O O Hf O O Hf Hf O O O O O O O O O O O Hf Hf O O O O O Hf O Hf Hf O Hf Hf O O O Hf O O O O O O O Hf O O O O O O O Sn O O O Sn Sn O O O Tc Sn O O O O O Sn O O O O O O O Tc O Sn", "tags": "011100111010010010100100011001100000111000110001110100000111101111111011211212222112122221111221122112222122121211212221211211122221121111121211111111111111111111111111111", "positions_angstrom": [[3.092, 1.121, 7.554], [0.245, 8.672, 11.266], [5.31, 5.939, 9.821], [5.763, 9.068, 10.732], [2.183, 6.984, 5.762], [3.866, 6.94, 7.803], [1.852, 2.166, 9.581], [10.11, 8.209, 9.835], [2.785, 0.438, 11.616], [9.058, 6.115, 8.472], [2.782, 9.668, 10.621], [5.565, 9.463, 7.395], [1.804, 0.98, 8.519], [0.007, 5.742, 10.52], [3.583, 2.873, 5.74], [0.832, 9.074, 6.401], [9.491, 1.618, 10.011], [8.568, 6.41, 6.961], [1.983, 10.052, 9.263], [7.041, 9.083, 7.957], [3.903, 4.361, 8.037], [10.24, 7.603, 12.383], [1.005, 6.893, 8.074], [4.42, 4.039, 6.522], [9.868, 6.897, 6.072], [5.992, 7.761, 11.672], [5.689, 1.508, 10.897], [9.535, 0.22, 5.393], [8.294, 2.97, 8.022], [0.953, 2.055, 11.866], [4.222, 9.027, 10.234], [8.001, 0.454, 5.926], [0.483, 0.132, 6.128], [3.167, 1.306, 5.948], [6.786, 10.088, 5.188], [8.024, 4.979, 6.339], [2.834, 5.106, 11.606], [6.65, 5.267, 12.081], [7.204, 3.758, 12.094], [7.524, 7.674, 7.203], [7.779, 2.079, 5.747], [0.487, 0.898, 7.574], [6.876, 8.943, 9.544], [9.522, 5.21, 13.033], [7.997, 10.326, 7.455], [5.934, 3.531, 6.729], [3.774, 6.914, 6.159], [8.192, 2.482, 9.579], [2.555, 2.044, 11.087], [1.866, 8.496, 11.272], [7.532, 3.424, 6.671], [4.145, 5.872, 12.205], [3.947, 5.738, 8.91], [5.308, 9.598, 5.798], [4.627, 8.132, 5.447], [0.841, 7.464, 6.55], [4.285, 0.281, 5.381], [6.78, 1.685, 9.694], [5.944, 10.489, 11.486], [10.302, 10.156, 11.579], [10.125, 1.263, 11.486], [4.343, 5.45, 5.694], [10.344, 6.717, 9.234], [5.517, 6.226, 11.428], [8.095, 3.657, 10.743], [1.592, 5.625, 12.504], [2.957, 3.516, 11.741], [2.771, 5.598, 10.03], [8.883, 1.531, 12.503], [1.712, 0.873, 5.316], [0.078, 6.028, 12.132], [4.234, 1.898, 10.424], [3.765, 3.115, 22.806], [5.918, 10.451, 16.607], [6.499, 8.469, 17.216], [8.966, 8.361, 24.76], [1.408, 8.448, 19.491], [10.263, 3.11, 24.388], [2.351, 8.363, 23.287], [5.015, 3.111, 24.39], [6.486, 10.111, 22.998], [3.976, 3.107, 20.706], [7.902, 3.186, 19.112], [9.015, 6.61, 22.802], [6.601, 1.402, 19.53], [8.965, 1.363, 24.76], [10.262, 6.61, 24.388], [10.264, 10.11, 24.389], [7.6, 1.361, 23.284], [6.518, 4.814, 19.374], [2.644, 8.396, 21.151], [1.352, 1.284, 19.404], [2.483, 3.112, 19.27], [9.015, 10.11, 22.803], [3.717, 8.364, 24.764], [6.577, 8.523, 19.398], [5.412, 10.244, 18.882], [3.716, 4.867, 24.764], [2.35, 4.864, 23.288], [4.08, 6.666, 20.702], [10.416, 4.795, 20.501], [0.907, 4.861, 24.81], [3.716, 1.364, 24.763], [8.966, 4.862, 24.761], [1.238, 6.613, 22.999], [7.914, 4.879, 21.113], [9.016, 3.111, 22.802], [6.159, 8.36, 24.808], [2.261, 0.34, 14.764], [6.488, 3.11, 22.999], [9.37, 1.686, 15.633], [5.014, 10.11, 24.389], [3.987, 10.176, 20.698], [2.678, 6.663, 19.23], [6.158, 1.36, 24.811], [7.862, 8.163, 21.016], [1.237, 3.111, 23.001], [1.237, 10.113, 23.0], [7.601, 4.861, 23.285], [5.387, 3.04, 19.235], [2.35, 1.362, 23.289], [9.258, 6.606, 20.648], [7.89, 1.464, 21.137], [7.6, 8.361, 23.285], [9.362, 10.099, 20.713], [10.2, 2.447, 18.762], [2.622, 1.352, 21.129], [3.765, 10.112, 22.805], [5.014, 6.61, 24.388], [6.486, 6.61, 22.998], [3.766, 6.614, 22.804], [7.893, 10.129, 19.366], [5.15, 1.31, 20.988], [0.908, 8.361, 24.812], [0.175, 10.071, 19.148], [2.671, 10.134, 19.196], [9.278, 3.071, 20.672], [2.639, 4.9, 21.147], [5.556, 6.725, 19.139], [0.908, 1.36, 24.812], [2.502, 3.029, 15.184], [6.158, 4.86, 24.81], [5.162, 8.5, 20.851], [10.443, 8.334, 21.002], [8.402, 5.423, 14.622], [0.788, 4.82, 17.551], [7.668, 3.61, 13.744], [3.948, 6.625, 16.374], [6.008, 6.589, 16.646], [8.836, 2.547, 17.308], [6.657, 6.327, 14.824], [0.037, 6.996, 18.955], [6.179, 4.838, 17.397], [2.994, 8.055, 15.947], [9.685, 5.966, 17.423], [1.61, 1.346, 17.25], [6.735, 0.356, 14.883], [8.149, 6.269, 18.845], [4.27, 9.236, 15.816], [10.461, 1.38, 20.978], [8.043, 1.625, 14.198], [8.742, 4.365, 16.433], [9.357, 6.834, 15.722], [7.122, 1.355, 17.443], [6.172, 2.501, 12.134], [2.226, 7.802, 14.496], [4.351, 1.279, 16.439], [5.108, 4.899, 20.876], [2.67, 1.521, 15.884], [1.849, 8.394, 17.191], [1.585, 4.936, 19.339]]}, "structure_after_r2SCAN": {"cell_angstrom": [10.5, 10.5, 30.0], "elements": "O Si O Si O O O O O O Si O Si O O O O Si O Si O O O Si O O Si O O O O Si Si Si O O Si O Si O O O O O O O Si Si Si O Si O Si Si O Si O O O O Si O Si Si O O O O O O Si O O Hf O O Hf Hf Hf Hf O Hf O O Hf O Hf Hf Hf Hf O Hf O O O Hf O O Hf Hf O O O O O O O O O O O Hf Hf O O O O O Hf O Hf Hf O Hf Hf O O O Hf O O O O O O O Hf O O O O O O O Sn O O O Sn Sn O O O Tc Sn O O O O O Sn O O O O O O O Tc O Sn", "tags": "011100111010010010100100011001100000111000110001110100000111101111111011211212222112122221111221122112222122121211212221211211122221121111121211111111111111111111111111111", "positions_angstrom": [[3.092, 1.121, 7.554], [0.252, 8.676, 11.245], [5.324, 5.974, 9.795], [5.751, 9.137, 10.716], [2.183, 6.984, 5.762], [3.866, 6.94, 7.803], [1.801, 2.176, 9.571], [10.093, 8.198, 9.841], [2.717, 0.447, 11.633], [9.058, 6.115, 8.472], [2.769, 9.686, 10.621], [5.565, 9.463, 7.395], [1.804, 0.98, 8.519], [0.041, 5.758, 10.54], [3.583, 2.873, 5.74], [0.832, 9.074, 6.401], [9.438, 1.523, 9.941], [8.568, 6.41, 6.961], [1.962, 10.06, 9.273], [7.041, 9.083, 7.957], [3.903, 4.361, 8.037], [10.267, 7.626, 12.398], [1.005, 6.893, 8.074], [4.42, 4.039, 6.522], [9.868, 6.897, 6.072], [5.949, 7.829, 11.672], [5.62, 1.56, 10.835], [9.535, 0.22, 5.393], [8.294, 2.97, 8.022], [0.873, 2.087, 11.816], [4.214, 9.078, 10.223], [8.001, 0.454, 5.926], [0.483, 0.132, 6.128], [3.167, 1.306, 5.948], [6.786, 10.088, 5.188], [8.024, 4.979, 6.339], [2.897, 5.092, 11.61], [6.811, 5.394, 11.934], [7.171, 3.819, 11.949], [7.524, 7.674, 7.203], [7.779, 2.079, 5.747], [0.487, 0.898, 7.574], [6.876, 8.978, 9.553], [9.708, 5.277, 13.167], [7.997, 10.326, 7.455], [5.934, 3.531, 6.729], [3.774, 6.914, 6.159], [8.168, 2.434, 9.533], [2.502, 2.047, 11.074], [1.87, 8.489, 11.257], [7.532, 3.424, 6.671], [4.258, 5.78, 12.2], [3.947, 5.738, 8.91], [5.308, 9.598, 5.798], [4.627, 8.132, 5.447], [0.841, 7.464, 6.55], [4.285, 0.281, 5.381], [6.721, 1.71, 9.646], [5.91, 10.564, 11.474], [10.31, 10.15, 11.592], [10.092, 1.24, 11.41], [4.343, 5.45, 5.694], [10.348, 6.711, 9.226], [5.555, 6.285, 11.383], [8.137, 3.626, 10.684], [1.693, 5.7, 12.514], [2.911, 3.502, 11.772], [2.799, 5.597, 10.052], [8.789, 1.474, 12.379], [1.712, 0.873, 5.316], [0.178, 6.071, 12.136], [4.151, 1.886, 10.38], [3.773, 3.767, 22.541], [5.825, 11.101, 16.44], [6.39, 9.101, 16.963], [8.973, 9.014, 24.496], [1.385, 9.073, 19.208], [10.27, 3.762, 24.124], [2.359, 9.015, 23.023], [5.022, 3.763, 24.125], [6.494, 10.763, 22.733], [3.968, 3.764, 20.436], [7.91, 3.826, 18.855], [9.022, 7.262, 22.538], [6.589, 2.06, 19.292], [8.973, 2.015, 24.495], [10.27, 7.262, 24.123], [10.271, 10.762, 24.124], [7.607, 2.013, 23.02], [6.494, 5.474, 19.115], [2.64, 9.04, 20.875], [1.36, 1.909, 19.107], [2.472, 3.771, 18.984], [9.022, 10.762, 22.538], [3.724, 9.016, 24.499], [6.543, 9.152, 19.167], [5.396, 10.893, 18.652], [3.724, 5.519, 24.5], [2.358, 5.516, 23.024], [4.069, 7.309, 20.456], [10.416, 5.444, 20.22], [0.914, 5.513, 24.546], [3.724, 2.016, 24.498], [8.973, 5.514, 24.496], [1.245, 7.265, 22.735], [7.913, 5.521, 20.865], [9.024, 3.763, 22.537], [6.167, 9.012, 24.544], [2.549, 1.864, 14.28], [6.495, 3.762, 22.735], [9.471, 2.022, 15.564], [5.021, 10.762, 24.125], [3.975, 10.824, 20.427], [2.662, 7.289, 18.966], [6.166, 2.013, 24.546], [7.868, 8.81, 20.756], [1.244, 3.763, 22.736], [1.245, 10.765, 22.736], [7.608, 5.513, 23.02], [5.375, 3.7, 18.961], [2.357, 2.014, 23.024], [9.254, 7.252, 20.397], [7.895, 2.123, 20.878], [7.607, 9.013, 23.02], [9.364, 10.746, 20.445], [10.223, 3.082, 18.502], [2.614, 1.995, 20.839], [3.773, 10.764, 22.54], [5.021, 7.262, 24.124], [6.494, 7.262, 22.733], [3.773, 7.266, 22.54], [7.879, 10.772, 19.121], [5.14, 1.971, 20.735], [0.915, 9.013, 24.548], [0.161, 10.713, 18.874], [2.663, 10.744, 18.907], [9.284, 3.711, 20.413], [2.621, 5.546, 20.875], [5.565, 7.365, 19.033], [0.915, 2.012, 24.548], [2.696, 4.27, 15.595], [6.166, 5.512, 24.546], [5.161, 9.182, 20.636], [10.454, 8.98, 20.742], [8.22, 5.664, 14.315], [0.72, 5.506, 17.27], [7.654, 3.728, 13.593], [4.144, 7.438, 15.983], [6.308, 7.266, 16.143], [8.839, 3.087, 17.082], [6.45, 6.517, 14.313], [-0.03, 7.666, 18.657], [6.214, 5.632, 17.15], [3.004, 8.727, 15.699], [9.559, 6.546, 17.19], [1.712, 1.958, 16.964], [6.768, 0.684, 14.76], [8.13, 6.886, 18.648], [3.98, 10.173, 15.726], [10.468, 2.023, 20.713], [8.191, 1.828, 14.118], [8.776, 4.838, 16.16], [8.574, 7.356, 15.675], [7.105, 1.982, 17.214], [6.05, 2.666, 11.997], [2.249, 8.549, 14.235], [4.509, 2.199, 16.278], [5.088, 5.519, 20.645], [2.85, 2.6, 15.767], [1.795, 8.857, 16.92], [1.569, 5.578, 19.046]]}, "run_times": ["melt and quench of 2 cells with the learned potential PET-MAD, 64 runs (171 atoms): 4,347 to 7,940 s each on 4 vCPUs (AMD EPYC).", "r²SCAN relaxation, 126 runs (171 atoms): 133 to 1,594 s each on 16 vCPUs (AMD EPYC, Intel Xeon).", "HSE06 single point, 4 runs (171 atoms): 742 to 1,314 s each on 16 vCPUs (AMD EPYC)."]}